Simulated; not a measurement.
{"formula": "Sb4(P2Se6)3", "space_group": "P2_1/c", "property": "self-trapping of a carrier as a small polaron", "of": {"carrier": "hole"}, "method": {"name": "r²SCAN+rVV10 supercell at one k-point, searched from several distortions in PBEsol, with the carrier's self-interaction avoided by taking its energy from an orbital of the distorted, neutral cell and its forces from a run with a twentieth of it, and corrected for the cell's size", "program": "VASP 6.6.1, with our DFT code for the permittivities, and pydefect 0.10.1 for the correction", "known_error": "In 34 cases in oxides and halides, of which only three were free holes, it agreed with measurement on whether a carrier traps itself."}, "notes": ["The values leave out spin–orbit coupling.", "The remaining notes are on the crystal's structure and ground state.", "The gap in r²SCAN+rVV10 is typically 20 to 30% too narrow, by our tests."], "structure": {"cell": {"a": 9.553, "b": 7.49, "c": 22.884, "beta": 113.64}, "sites": [["Sb", "4e", 0.0531, 0.0906, 0.343], ["Sb", "4e", 0.3896, 0.2129, 0.6422], ["P", "4e", 0.0752, 0.0704, 0.1439], ["P", "4e", 0.2472, 0.6491, 0.6856], ["P", "4e", 0.4229, 0.5477, 0.9513], ["Se", "4e", 0.1255, 0.1526, 0.0608], ["Se", "4e", 0.1483, 0.0537, 0.8811], ["Se", "4e", 0.1491, 0.2258, 0.7176], ["Se", "4e", 0.1578, 0.6498, 0.1077], ["Se", "4e", 0.1985, 0.5766, 0.9575], ["Se", "4e", 0.2242, 0.7487, 0.2698], ["Se", "4e", 0.4327, 0.1423, 0.3829], ["Se", "4e", 0.4739, 0.5356, 0.7025], ["Se", "4e", 0.4823, 0.1834, 0.053]], "relaxed_in": "r²SCAN+rVV10", "starting_structure": "a calculated one from the Materials Project"}, "values": {"trapping_energy_eV": 0.0}, "ground_state": {"method": "r²SCAN+rVV10", "program": "our DFT code", "energy_above_hull_meV_per_atom": 0, "magnetic_order": "none"}, "notes_on_the_results": {"notes": ["The supercell has 112 atoms, and its images lie 12.1 Å apart. In that cell, at one mean-value k-point, away from Γ, VASP relaxed six starting distortions with PBEsol, and then with r²SCAN+rVV10 the lowest that stayed localised and the likeliest that didn't. In r²SCAN+rVV10, at that k-point, the undistorted cell's highest filled orbital is 89% on Se and 9% on Sb, counting only what lies within spheres about the atoms. The hole's level is the energy of the highest filled orbital of the distorted, neutral cell.", "A localised hole is only metastable, and costs 0.03 eV more than a free one at the valence-band top. So the trapping energy is given as 0, though that cost is within this method's error. Its level lies 0.53 eV above that edge, and the distortion costs 0.56 eV.", "The carrier is shared by two Se, which close from 3.99 to 3.43 Å and hold 36% of its orbital each. Another bond of 3.10 Å, between one Sb and one Se, shortens by 0.24 Å.", "These energies already include pydefect's correction for the cell's small size, mostly for the ions' polarisation beyond it. It lowers the hole's energy by 0.10 eV and deepens its level by 0.18 eV, but those parts depend on the supercell, and only the totals belong to the crystal. The correction uses a high-frequency permittivity of 7.3 to 9.8 by axis, and a static permittivity of 13 to 50 by axis.", "A starting distortion around a single atom was calculated for Se, and for no other element. A lower state may have been missed, since the starting structures covered three of the nine sites of Se."]}, "run_times": {"this_property": ["Our DFT code, r²SCAN single point, 2 runs (56 atoms): 18 s (9 k-points) and 47 s (32 k-points) on 16 vCPUs (AMD EPYC).", "Our DFT code, r²SCAN single point with band energies, 3 runs (56 atoms, 9 k-points): from 51 s (bands at 20 k-points) to 1.9 min (bands at 32 k-points) on 16 vCPUs, summing to 4.1 min.", "Our DFT code, r²SCAN DFPT Γ-point phonons, permittivity and Born charges with their ground state (56 atoms, 12 k-points, 24-point k-mesh for the density and further k-points of its own for the field's response): 22 min on 16 vCPUs (AMD EPYC).", "Our DFT code, r²SCAN DFPT Γ-point phonons with their ground state (56 atoms, 40 k-points): 34 min on 16 vCPUs (AMD EPYC).", "pydefect, finite-size charge corrections, 4 runs: 5 to 11 s each on 4 vCPUs (Intel Xeon), summing to 30 s."]}}